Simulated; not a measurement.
{"formula": "LaCdTl", "space_group": "P6_3/mmc", "property": "orbital make-up of the electronic states", "method": {"name": "r²SCAN, with Löwdin's projections of the states", "program": "our DFT code", "known_error": "In our tests on 61 crystals, our DFT code and VASP agreed within 0.05 eV on a centre and 1 point on a share nine times in ten, but another choice of orbitals often changes a share by 10 to 60% of itself, and typically moves a centre by 0.1 eV, or by 0.3 for an early metal's d and 0.7 for a metal's p."}, "notes": ["Our DFT code projects the states on free atoms' orbitals, made orthogonal by Löwdin's method, and our own script averages over energy, so counts and shares are approximate.", "A shell's centre is the mean energy of the middle 80% of its filled states, over all its element's atoms, and its marks are the means around their 10% and 90% points. Its count includes its share of the bonds, so a formally empty shell has one too.", "In our tests against measurement (in arXiv:1505.05245 and arXiv:2007.11150), r²SCAN put the d states of Zn and Cd 1.6 to 3.2 eV too high.", "Energies are from the Fermi level, and states are counted down to −12 eV, or −17 for La 5d, Cd 4d, Tl 6s and Tl 6p. A shell may have gaps between its marks, so its centre is a mean and needn't be a level. Weight in a distant band can pull a mark far out, and the centre too.", "Densities of states are of both spins, and are converged to about 5%, except beside narrow peaks and in dips. Those at the Fermi level are averaged over about 0.1 eV, so beside a steep edge they take in its tail.", "The rest of the states lies in shells that aren't named, such as most elements' outer s, or in no orbital, as between the atoms. Most metals' empty p shells aren't projected on, so their neighbours' counts and shares take in part of that weight.", "The d shell of La is wide enough to take in part of the neighbours' states, so its weight in the filled states and at the Fermi level can be too high.", "The f shell of La is empty in the free atom, so its count is mixed in from other states, and its weight in the filled states and at the Fermi level depends much on the projection.", "These states are calculated without spin–orbit coupling, which would split Tl 6p.", "The remaining notes are on the crystal's structure and ground state.", "A real form can lie above another if it is made at high pressure or temperature. DFT can also misrank two forms, as r²SCAN puts rutile above anatase, and hcp Co above bcc."], "caution": "The crystal's structure or ground state is in some doubt; see the notes after the results.", "values": {"filled_shells": {"La 5d": {"electrons_per_atom": 2.2, "centre_eV": -1.84, "lower_mark_eV": -6.5, "upper_mark_eV": -0.2}, "La 4f": {"electrons_per_atom": 0.1, "centre_eV": -1.21, "lower_mark_eV": -5.1, "upper_mark_eV": -0.2}, "Cd 4d": {"electrons_per_atom": 9.9, "centre_eV": -9.14, "lower_mark_eV": -9.4, "upper_mark_eV": -9.0}, "Tl 6s": {"electrons_per_atom": 1.4, "centre_eV": -6.81, "lower_mark_eV": -8.8, "upper_mark_eV": -3.9}, "Tl 6p": {"electrons_per_atom": 2.7, "centre_eV": -1.7, "lower_mark_eV": -4.4, "upper_mark_eV": -0.4}}, "states_at_the_fermi_level_per_eV_per_atom": 0.49, "mean_states_per_eV_per_atom_in_ranges_from_the_fermi_level": {"−1.5 to 0 eV": 0.7, "−0.3 to 0 eV": 0.62, "0 to 0.3 eV": 0.48, "0 to 1.5 eV": 0.73}, "shares_at_the_fermi_level_percent": {"La 5d": 56, "Tl 6p": 30, "La 4f": 5, "Cd 4d": 1, "Tl 6s": 1, "the rest": 8}, "states_at_the_fermi_level_per_eV_per_atom_of_its_element": {"La 5d": 0.81, "La 4f": 0.075, "Cd 4d": 0.014, "Tl 6s": 0.01, "Tl 6p": 0.44}}, "structure": {"cell": {"a": 5.012, "c": 7.811}, "sites": [["La", "2a", 0, 0, 0], ["Cd", "2c", "1/3", "2/3", 0.25], ["Tl", "2d", "1/3", "2/3", 0.75]], "relaxed_in": "r²SCAN", "starting_structure": "a calculated one from the Materials Project"}, "ground_state": {"method": "r²SCAN", "program": "our DFT code", "energy_above_hull_meV_per_atom": 57, "magnetic_order": "ferromagnetic"}, "notes_on_the_results": {"notes": ["Within 1.5 eV of the Fermi level the density of states, per eV and atom and averaged over about 0.1 eV, is highest (2.44) at the upper end of that range. Within 1.5 eV of the Fermi level it is lowest (0.46) at +0.85 eV.", "The remaining notes are on the crystal's structure and ground state.", "The crystal lies 57 meV per atom above another structure of this formula, one from OQMD in space group P6_3mc.", "DFT often gives a metal weak moments that the real one lacks, so this one's may not be real."]}, "run_times": {"this_property": ["Our DFT code, r²SCAN single point with density of states, 2 runs (6 atoms, 2,025-point k-mesh for the density of states, spin-polarised): 27 s (320 k-points) and 31 s (1,008 k-points) on 16 vCPUs (AMD EPYC)."]}}